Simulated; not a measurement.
{"formula": "SiO2", "space_group": "Cmc2_1", "property": "relaxed structure and formation energy", "method": {"name": "r²SCAN", "program": "dft", "known_error": "On oxides and halides in our tests, it missed measured formation enthalpies by 0.07 eV per atom and volumes by 1% on average. Its competing phases and elements may have used any of our builds. Put on one zero, their energies agreed within 0.13 meV per atom in nine of ten, but about one magnetic run in fifty ended in another state."}, "notes": ["The hull is built from a list of measured and predicted phases of these elements, in the same method. Most of those were relaxed by a learned potential and then loosely by DFT, which in a few left the potential's cell as it was.", "A label such as Si1 counts that element's sites, in the structure's order.", "The formation energy is relative to diamond Si and O₂ molecules.", "The gap in r²SCAN is typically 20 to 30% too narrow, by our tests."], "caution": "Some of these results are doubtful; see the notes after them.", "structure": {"cell": {"a": 14.031, "b": 17.374, "c": 5.054}, "sites": [["Si", "4a", 0, 0.1218, 0], ["Si", "4a", 0, 0.2262, 0.5], ["Si", "8b", 0.2043, 0.0487, 0.0664], ["Si", "8b", 0.2061, 0.2887, 0.5673], ["O", "4a", 0, 0.1535, 0.6996], ["O", "4a", 0, 0.1945, 0.1996], ["O", "8b", 0.0925, 0.279, 0.5477], ["O", "8b", 0.0924, 0.0692, 0.0478], ["O", "8b", 0.2288, 0.0193, 0.3607], ["O", "8b", 0.2322, 0.3767, 0.4992], ["O", "8b", 0.2414, 0.2688, 0.8633]], "relaxed_in": "r²SCAN", "before_relaxation": {"source": "a calculated one from the Materials Project", "space_group": "Cmc2_1", "cell": {"a": 14.022, "b": 17.372, "c": 5.056}, "sites": [["Si", "4a", 0, 0.1213, 0], ["Si", "4a", 0, 0.2258, 0.5], ["Si", "8b", 0.2048, 0.0486, 0.0663], ["Si", "8b", 0.206, 0.2887, 0.5666], ["O", "4a", 0, 0.1533, 0.7002], ["O", "4a", 0, 0.1938, 0.2003], ["O", "8b", 0.0924, 0.2786, 0.5473], ["O", "8b", 0.0928, 0.0689, 0.0472], ["O", "8b", 0.2295, 0.0194, 0.3607], ["O", "8b", 0.2319, 0.3767, 0.4987], ["O", "8b", 0.2415, 0.2687, 0.8621]]}}, "values": {"formation_energy_eV_per_atom": -3.008, "energy_above_hull_meV_per_atom": 13, "cohesive_energy_eV_per_atom": 6.46, "band_gap_eV": 6.48, "gap_is_direct": true, "least_direct_gap_eV": 6.48, "density_g_per_cm3": 1.94, "volume_Å3_per_atom": 17.11, "magnetic_order": "none", "dimensions_of_bonding": 3, "is_polar": true, "nearest_neighbours_Å": {"Si–O": 1.6}, "neighbours": {"Si1, Si2, Si3 and Si4": "4 O at 1.60 to 1.62 Å [SiO₄ tetrahedron]", "O1, O2, O3, O4, O5, O6 and O7": "2 Si at 1.60 to 1.62 Å (142 to 157° apart)"}, "shortest_distances_of_other_pairs_Å": {"Si–Si": 3.04}, "lowest_mixture_of_other_formulas": [{"formula": "Si6O13", "space_group": "C2/m", "share_of_atoms": 0.745, "formation_energy_eV_per_atom": -2.693, "structure_is_from": "the Materials Project"}, {"formula": "Si5O8", "space_group": "P1", "share_of_atoms": 0.255, "formation_energy_eV_per_atom": -2.453, "structure_is_from": "the Materials Project"}], "energy_above_that_mixture_meV_per_atom": -376}, "measured": ["Measured on SiO2 (amorphous): band gap 8.8 eV (photoconductivity threshold taken as the gap).", "Measured on SiO2 (quartz, P3121): band gap 9.0 eV (approximate).", "Measured on SiO2 (amorphous, fused silica): band gap 9.0 eV (298 K).", "Measured on SiO2 (phase not stated): cohesive energy 1864.9 kJ/mol, or 6.4428 eV per atom (enthalpy of atomisation at 298 K).", "Measured on SiO2 (phase not stated): cohesive energy 433 kcal/mol.", "Measured on SiO2 (phase not stated): cohesive energy 1864.9 kJ/mol (298 K).", "Measured on SiO2 (phase not stated): density 2.6 g/cm³ (298 K).", "Measured on SiO2 (phase not stated): density 2.65 g/cm³ (crystalline).", "Measured on SiO2 (amorphous, fused quartz): density 2200 kg/m³, or 2.2 g/cm³ (298 K).", "Measured on SiO2 (alpha, P3121): formation enthalpy -910.94 kJ/mol (298 K).", "Measured on SiO2 (amorphous, glass): formation enthalpy -903.49 kJ/mol.", "Measured on SiO2 (low quartz (α-quartz), P3121): formation enthalpy -910.9 kJ/mol (298 K).", "Measured on SiO2 (P42/mnm): optical gap 8.75 eV (single crystal, 290 K, optical absorption threshold).", "Measured: volume 16.90 Å³/atom (150 K, diffraction)."], "notes_on_the_results": {"notes": ["A learned potential took the relaxation's first steps, and DFT finished it. Its relaxation looked for no distortion of lower symmetry, except any that an order of spins or orbitals brings. A separate calculation of its harmonic phonons, in the same method, gave an imaginary mode. That may mean that the crystal would distort at 0 K. These values are for the structure as given.", "Through its 4 O, each Si shares corners with 4 Si (Si–O–Si 142 to 157°).", "The crystal lies 13 meV per atom above another structure of this formula, a measured one (COD 9005017) in space group P3_221. That structure has a formation energy of −3.021 eV per atom and 12.6 Å³ per atom, and is listed with 9 atoms in its primitive cell. On its own mesh of k-points, that structure's gap is 6.6 eV in r²SCAN.", "No moments survive from a start with parallel spins.", "The band gap is direct, at Γ. The valence bands are as high at a point near k = (0, 0.44, 0), to within 0.01 eV. Here k is in the reciprocal axes of the conventional cell."]}, "run_times": {"relaxation_and_ground_state": ["The learned potential PET-MAD, first guess at the structure, which DFT may not use (36 atoms): 18 s on 4 vCPUs (AMD EPYC).", "r²SCAN single point (36 atoms, 16 k-points, spin-polarised): 40 s on 4 vCPUs (AMD EPYC).", "r²SCAN single point (36 atoms, 72 k-points): 15 s on 16 vCPUs (AMD EPYC).", "r²SCAN relaxation (36 atoms, 16 k-points, 6 steps): 15 s on 16 vCPUs (AMD EPYC).", "r²SCAN single point with band energies, 2 runs (36 atoms, 16 k-points): 15 s (bands at 12 k-points) and 27 s (bands at 47 k-points) on 16 vCPUs (AMD EPYC).", "Together these used 23 vCPU-minutes."]}}